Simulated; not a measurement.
{"formula": "PSF3", "space_group": "P2_1/c", "property": "effective masses", "method": {"name": "r²SCAN+rVV10 without spin–orbit coupling or phonons, as the bare bands' conductivity masses, averaged over each edge's carriers at 300 K", "program": "The DFT code and BoltzTraP2 26.3.1"}, "notes": ["A carrier's mass is the harmonic mean over directions.", "The distance to the next band is the least at one k-point, among the states within 0.1 eV of the edge.", "Coordinates of k are in the reciprocal axes of the conventional cell.", "The remaining notes are on the crystal's structure and ground state.", "In a crystal of molecules, the gap in r²SCAN+rVV10 was typically 35 to 45% narrower than by G₀W₀ in our tests."], "caution": "Some of these results are doubtful; see the notes after them.", "structure": {"cell": {"a": 8.243, "b": 5.771, "c": 9.129, "beta": 123.51}, "sites": [["P", "4e", 0.2167, 0.2111, -0.0041], ["S", "4e", 0.32, 0.5825, 0.5864], ["F", "4e", 0.0182, 0.2235, 0.8191], ["F", "4e", 0.1759, 0.1279, 0.607], ["F", "4e", 0.3338, 0.1227, 0.4566]], "relaxed_in": "r²SCAN+rVV10", "starting_structure": "a calculated one from the Alexandria database"}, "values": {"electron_mass_mₑ": 0.59, "electron_masses_by_direction_mₑ": {"along b": 0.52, "at 4° from [101]": 0.59, "at 3° from [10−1]": 0.68}, "electron_density_of_states_mass_mₑ": 0.58, "effective_density_of_conduction_states_at_300_K_per_cm3": 1.1e+19, "conduction_bottom_at": "Γ", "distance_to_the_next_conduction_band_eV": 0.63, "hole_mass_mₑ": 7.6, "hole_masses_by_direction_mₑ": {"at 2° from a": 4.1, "along b": 7.7, "at 2° from the normal to the ab plane": 50}, "hole_density_of_states_mass_mₑ": 13, "effective_density_of_valence_states_at_300_K_per_cm3": 1.2e+21, "valence_top_at": "near k = (0, 0.47, 0)", "distance_to_the_next_valence_band_eV": 0.0}, "ground_state": {"method": "r²SCAN+rVV10", "program": "dft", "energy_above_hull_meV_per_atom": 6, "magnetic_order": "none"}, "notes_on_the_results": {"notes": ["The remaining notes are on the crystal's structure and ground state.", "The crystal's relaxation moved far from the starting structure.", "The crystal lies 6 meV per atom above another structure of this formula, one built by analogy with a form of PHSF₂, in space group P2_1/c too but with its atoms arranged differently."], "on_the_method": {"known_error": "We have no test on crystals of molecules or on bands as narrow as its holes', whose masses depend strongly on the functional, and whose real carriers often hop as small polarons."}}, "run_times": {"this_property": ["r²SCAN+rVV10 single point with band energies, 5 runs (20 atoms, 24 k-points): from 10 s (bands at 159 k-points) to 31 s (bands at 320 k-points) on 16 vCPUs (Intel Xeon), summing to 1.7 min.", "r²SCAN+rVV10 single point with band energies (20 atoms, 24 k-points, bands at 1 k-point): 14 s on 4 vCPUs (Intel Xeon).", "BoltzTraP2, band interpolation and Boltzmann transport (20 atoms, 9 bands, 460 irreducible k-points): 7 s on 4 vCPUs (AMD EPYC).", "Together these used 28 vCPU-minutes."]}}